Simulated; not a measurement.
{"formula": "ZnGeP2", "space_group": "I-42d", "property": "the elastic constants, and the bulk, shear and Young's moduli", "method": {"name": "small strains, starting from the crystal as relaxed in BLYP", "program": "our DFT code", "run_in": "BLYP", "as_run": ["Our DFT code strained the relaxed crystal, in BLYP."], "in_general": "The cell is strained slightly along each independent direction, its atoms are relaxed, and the elastic constants are read from the stresses, in the ground state's own method and magnetic order. The moduli are Hill's means for a dense polycrystal at 0 K. They say how a perfect crystal gives at first, and nothing of when it yields or breaks. Our DFT code, VASP or ABINIT gives the forces and stresses, and our own scripts fit the constants to them. Outside our DFT code they also relax the atoms, and they correct VASP's stress for its cutoff."}, "notes": ["Our DFT code strained the relaxed crystal, in BLYP."], "structure": {"cell": {"a": 5.601, "c": 11.053}, "sites": [["Zn", "4a", 0, 0, 0], ["Ge", "4b", 0, 0, 0.5], ["P", "8d", 0.254, 0.25, 0.125]], "relaxed_in": "BLYP", "starting_structure": "a measured one from the Crystallography Open Database"}, "values": {"bulk_modulus_in_GPa": 62, "shear_modulus_in_GPa": 46, "Young's_modulus_in_GPa": 111}, "notes_on_the_results": {"notes": ["Elastic constants in GPa (atoms relaxed under strains of about 1%, x along a and y in the plane of a and b): C₁₁ = 106, C₁₂ = 39.0, C₁₃ = 40.3, C₃₃ = 106, C₄₄ = 58.2, C₆₆ = 56.9.", "A polycrystal, by Hill's mean: bulk modulus 61.9 GPa, shear modulus 46.2 GPa, Young's modulus 111 GPa, Poisson's ratio 0.20."]}, "run_times": {"this_calculation": ["Our DFT code, BLYP relaxation in a fixed cell for the elastic constants, 2 runs (8 atoms, 288 k-points, 5 steps): 26 to 42 s each on 16 vCPUs (Intel Xeon).", "Our DFT code, BLYP relaxation in a fixed cell for the elastic constants, 2 runs (8 atoms, 288 k-points): 25 s (3 steps) and 41 s (5 steps) on 4 vCPUs (AMD EPYC).", "Together these used 23 vCPU-minutes."]}}